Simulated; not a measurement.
{"formula": "Rh5Al", "space_group": "Cmmm", "property": "electric field gradients and quadrupole couplings", "method": {"name": "r²SCAN", "program": "dft", "known_error": "In our tests on 74 crystals, 83 quadrupole couplings of various elements lay typically 10% from the measured ones, and within 25% four times in five, though small ones can be far off."}, "notes": ["The gradients are for atoms at rest. Vzz is the tensor's principal value of largest size. A coupling is the size of eQVzz/h, for the isotope's tabulated quadrupole moment Q (Stone, IAEA, INDC(NDS)-0833, 2021). A site's number counts its element's sites in the structure's order."], "caution": "Some of these results are doubtful; see the notes after them.", "values": {"sites": {"Rh1": {"Vzz_1e21_V_per_m2": -2.33, "asymmetry": 0.13}, "Rh2": {"Vzz_1e21_V_per_m2": -0.84, "asymmetry": 0.57}, "Rh3": {"Vzz_1e21_V_per_m2": 0.59, "asymmetry": 0.4}, "Al": {"Vzz_1e21_V_per_m2": -0.41, "asymmetry": 0.27, "Vzz_axis": "along b", "isotope": "27Al", "quadrupole_coupling_size_MHz": 1.44, "highest_NQR_line_MHz": 0.425}}}, "structure": {"cell": {"a": 3.789, "b": 11.438, "c": 3.792}, "sites": [["Rh", "2a", 0, 0, 0], ["Rh", "4i", 0, 0.3341, 0], ["Rh", "4j", 0, 0.167, 0.5], ["Al", "2c", 0.5, 0, 0.5]], "relaxed_in": "r²SCAN", "starting_structure": "a calculated one from the Alexandria database"}, "ground_state": {"method": "r²SCAN", "program": "dft", "energy_above_hull_meV_per_atom": 67, "magnetic_order": "none"}, "notes_on_the_results": {"notes": ["By Löwdin's projections, Al's p orbital along the axis of Vzz holds 0.79 electrons, and the two across it 0.73 each on average. These counts move charge from anions to cations, so they compare only between sites with like neighbours, and to about 0.03 electron. In our tests an imbalance of under 0.2 electron followed the gradient poorly.", "At Rh1, Rh2 and Rh3, a coarser mesh of k-points may change the gradient by up to a quarter, or by 0.04 × 10²¹ V/m² where it is small."]}, "run_times": {"this_property": ["r²SCAN single point with electric field gradients (6 atoms, 4,500 k-points): 12 s on 16 vCPUs (AMD EPYC).", "r²SCAN single point with electric field gradients (6 atoms, 2,304 k-points): 62 s on 4 vCPUs (Intel Xeon).", "r²SCAN single point (6 atoms, 972 k-points): 37 s on 4 vCPUs (Intel Xeon).", "Together these used 9.8 vCPU-minutes."]}}